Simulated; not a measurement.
{"formula": "TiNbO4", "space_group": "Cmmm", "property": "electric field gradients and quadrupole couplings", "method": {"name": "r²SCAN+U (U = 1.4 eV on Ti)", "program": "dft", "known_error": "In our tests on 74 crystals, none a known magnet or with a U, 83 quadrupole couplings lay typically 10% from the measured ones, but small ones can be far off, and in four salts with nearly degenerate d orbitals Fe's Mössbauer splittings were mostly 1.6 to 3 times too large."}, "notes": ["The gradients are for atoms at rest. Vzz is the tensor's principal value of largest size. A coupling is the size of eQVzz/h, for the isotope's tabulated quadrupole moment Q (Stone, IAEA, INDC(NDS)-0833, 2021). A site's number counts its element's sites in the structure's order.", "The gradients are those of the magnetic state, whose order, uneven filling of the orbitals or slight distortion can give a site a gradient or an asymmetry that the structure's symmetry forbids. Where it makes a site's atoms differ, the largest is given. An NQR line leaves out the hyperfine field of that order, which would split it.", "The remaining notes are on the crystal's structure and ground state.", "r²SCAN+U can choose the wrong magnetic order, or give one to a crystal that really has none.", "A U can give moments to a compound with one d electron that really has none, as it does the metal SrVO₃, and VO₂, whose ions really pair."], "caution": "Some of these results are doubtful; see the notes after them.", "values": {"sites": {"Ti": {"Vzz_1e21_V_per_m2": 1.97, "asymmetry": 0.67, "isotope": "49Ti", "quadrupole_coupling_size_MHz": 11.8, "highest_NQR_line_MHz": 2.4}, "Nb": {"Vzz_1e21_V_per_m2": 1.61, "asymmetry": 0.68, "Vzz_axis": "along b", "isotope": "93Nb", "quadrupole_coupling_size_MHz": 12.5, "highest_NQR_line_MHz": 2.0}, "O1": {"Vzz_1e21_V_per_m2": -1.93, "asymmetry": 0.7, "isotope": "17O", "quadrupole_coupling_size_MHz": 1.19, "highest_NQR_line_MHz": 0.332}, "O2": {"Vzz_1e21_V_per_m2": -2.33, "asymmetry": 0.93, "isotope": "17O", "quadrupole_coupling_size_MHz": 1.44, "highest_NQR_line_MHz": 0.386}}}, "structure": {"cell": {"a": 6.586, "b": 6.742, "c": 3.044}, "sites": [["Ti", "2a", 0, 0, 0], ["Nb", "2c", 0.5, 0, 0.5], ["O", "4h", 0.1956, 0, 0.5], ["O", "4i", 0, 0.3031, 0]], "relaxed_in": "r²SCAN+U (U = 1.4 eV on Ti)", "starting_structure": "a calculated one from the Materials Project"}, "ground_state": {"method": "r²SCAN+U", "program": "dft", "energy_above_hull_meV_per_atom": 22, "magnetic_order": "ferromagnetic"}, "notes_on_the_results": {"notes": ["By Löwdin's projections, Nb's d orbitals hold 3.09 electrons, and dxy + dx²−y² − (dxz + dyz)/2 − dz² is −0.07, with z along the axis of Vzz. These counts move charge from anions to cations, so they compare only between sites with like neighbours, and to about 0.03 electron. A positive imbalance makes Vzz more positive, but uneven p orbitals, which aren't counted, often outweigh it.", "At Ti, O1 and O2, a coarser mesh of k-points may change the gradient by up to a quarter, or by 0.04 × 10²¹ V/m² where it is small.", "Where the asymmetry is near 1, Vzz's sign and axis say little.", "The remaining notes are on the crystal's structure and ground state.", "The crystal lies 22 meV per atom above another structure of this formula, one from Alexandria in space group C2/m.", "The electrons with a U may settle in several states, and this is the lowest that a search found in this cell.", "The crystal comes out as a metal with its U, which suits insulators: a U favours moments, and an order of charges or orbitals that would open a gap can be missed."]}, "run_times": {"this_property": ["r²SCAN+U single point with electric field gradients, 2 runs (6 atoms, spin-polarised): 22 s (2,744 k-points) and 44 s (5,832 k-points) on 16 vCPUs (AMD EPYC).", "r²SCAN+U single point (6 atoms, 1,296 k-points, spin-polarised): 50 s on 4 vCPUs (AMD EPYC).", "Together these used 21 vCPU-minutes."]}}